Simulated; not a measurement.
{"reaction": "TaO(NH2)3 → TaO(NH2)2 + NH2", "what": "Loss of NH2 from triamidooxotantalum as a radical, in the gas", "ligands": {"NH2": "amido"}, "about": "Each species is calculated as one uncharged molecule in vacuum, in its lowest form found, whatever its form in a real solid, liquid or vapour. Molecules are chosen to fill series, and some have never been made.", "series": ["Loss of NH2 from MO(NH2)3 as a radical, in the gas", "Loss of X from Ta(O)X3 as a radical, in the gas", "Loss of NH2 from Ta(NH2)3Z (Z doubly bound) as a radical, in the gas"], "method": {"program": "The DFT code, in Gaussian basis sets, with all electrons and scalar relativity (X2C).", "structures": "Shapes, conformers and spins were searched with the learned potential OrbMol-v2. The lowest few of each spin were then relaxed in PBE0-D3(BJ), which also gave the harmonic vibrations. That used x2c-TZVPPall on C and H, and the energies' basis on other atoms.", "energies": "Single points on those structures, each with a search for lower electronic states, in x2c-TZVPPall (quadruple zeta from K on) with added diffuse functions, and with no counterpoise correction. Open shells are unrestricted, and so is a singlet where that lowers it. Each species has the spin that is lowest in ωB97M-V, which is the main method. ωB97M(2) is a double hybrid. Its second-order term can fail badly for a partly filled d shell, above all in the first row.", "CCSD(T)": "On restricted Hartree–Fock orbitals, in x2c-TZVPPall, plus MP2's change on going to x2c-QZVPPall with added diffuse functions. Hf to Hg instead have cc-pwCVTZ-PP and cc-pwCVQZ-PP, with core potentials. The valence is correlated, with any shells just under it, and the rest is frozen. It isn't extrapolated to a complete basis.", "thermal_terms": "An ideal gas at 1 bar, of rigid rotors with PBE0-D3(BJ)'s unscaled harmonic vibrations. The entropy of modes under about 100 cm⁻¹ is damped by Grimme's formula. Only one conformer counts, so entropies and free energies of floppy molecules are rough. All the methods share these terms, and the spin–orbit shift.", "charges_and_bond_orders": "Intrinsic charges and spin populations come from the DFT code's own form of intrinsic atomic orbitals, and bond orders are Wiberg–Mayer indices in similar orbitals.", "spin_orbit_coupling": "Its shift is that of self-consistent two-component PBE0, in a triple-zeta basis with spin–orbit core potentials on heavy atoms. A light degenerate radical has its first-order lowering instead, and a free F, Cl or Br atom has its hydride's shift plus that lowering (an atom's from the DFT code's built-in PBE atom)."}, "check_against_measurements": "This reaction counts as unchecked, as the check had too few cases like it. On 30 measured transition metals' bond enthalpies (nearly all to F, Cl or methyl, and none of them to Zr or Hf), ωB97M-V is off by a mean of 18 kJ/mol (4.8%), and passes the marks that were set beforehand.", "check_of_the_search": "Of 139 random reactions that were searched again, with 2.5 times the effort and other random starts, 0 of 263 species and 2 of 32 saddles came out over 4 kJ/mol lower. The largest fall in a barrier was 41 kJ/mol (13%). The reaction enthalpies moved by a mean of 0.1 kJ/mol (0.04%). That leaves out 1 whose repeat hadn't ended.", "doubts": ["Some of these results are doubtful; see the notes after them."], "products_less_reactants": {"enthalpy_at_298_K_kJ_per_mol": {"ωB97M-V": 428.2, "PBE0-D3(BJ)": 418.4, "r²SCAN-D4": 412.6, "ωB97M(2)": 430.9, "CCSD(T)": 424.1}, "agreement": "The 5 values agree on its sign. They span 18 kJ/mol, or 4% of ωB97M-V's.", "its_parts_kJ_per_mol": {"ωB97M-V electronic energy": 439.7, "spin–orbit shift": -0.2, "PBE0-D3(BJ) zero-point energy": -14.7, "heating to 298 K": 3.3}, "PBE0-D3(BJ)_entropy_at_298_K_J_per_mol_K": 160, "ωB97M-V_Gibbs_energy_at_1_bar_kJ_per_mol": {"298 K": 380, "500 K": 349, "700 K": 318}, "D3(BJ)_dispersion's_part_of_PBE0's_value_kJ_per_mol": 6.4}, "the_broken_bond_in_PBE0-D3(BJ)": {"ligand": "NH2", "distances_Å": {"Ta–N": 1.983}, "bond_order": 1.0, "relaxed_force_constant_N_per_m": 364, "ligand's_intrinsic_charge_e": -0.34, "ligand's_Bader_charge_e": -0.56, "electronic_energy_to_part_the_unrelaxed_fragments_kJ_per_mol": 457, "their_relaxation_afterwards_kJ_per_mol": {"the rest": -25, "the ligand": -3}}, "ceilings_on_the_rate": {"method": "A rough ceiling, as no path was searched: the equilibrium constant, times the rate at which the two products would rejoin if every collision of hard spheres 5 Å across did so, and at most kT/h. A barrier to rejoining, a change of spin or the need to line up makes the real rate lower, perhaps by powers of ten. It's the forward rate alone, in the high-pressure limit, so a small molecule at a reactor's pressure can be far slower, and a surface far faster. The rates aren't checked against measurements, and an error of 10 kJ/mol changes one 8-fold at 300 °C. The methods share their entropies, whose error can be tenfold too, and isn't in the spread.", "200 °C": {"log10_of_the_rate_per_s": {"ωB97M-V": -28.9, "PBE0-D3(BJ)": -27.9, "r²SCAN-D4": -27.2, "ωB97M(2)": -29.2, "CCSD(T)": -28.5}, "spread_across_methods_in_powers_of_ten": 2.0, "in_ωB97M-V": {"set_by": "the products' parting", "ΔH_kJ_per_mol": 426, "log10_of_the_prefactor_of_exp(−ΔH/RT)_per_s": 18.1}}, "300 °C": {"log10_of_the_rate_per_s": {"ωB97M-V": -20.8, "PBE0-D3(BJ)": -19.9, "r²SCAN-D4": -19.4, "ωB97M(2)": -21.0, "CCSD(T)": -20.4}, "spread_across_methods_in_powers_of_ten": 1.7, "in_ωB97M-V": {"set_by": "the products' parting", "ΔH_kJ_per_mol": 425, "log10_of_the_prefactor_of_exp(−ΔH/RT)_per_s": 18.0}}, "400 °C": {"log10_of_the_rate_per_s": {"ωB97M-V": -15.1, "PBE0-D3(BJ)": -14.3, "r²SCAN-D4": -13.9, "ωB97M(2)": -15.3, "CCSD(T)": -14.8}, "spread_across_methods_in_powers_of_ten": 1.4, "in_ωB97M-V": {"set_by": "the products' parting", "ΔH_kJ_per_mol": 424, "log10_of_the_prefactor_of_exp(−ΔH/RT)_per_s": 17.8}}}, "species": [{"species": "TaO(NH2)3", "name": "triamidooxotantalum", "formula": "H6N3OTa", "spin": "singlet", "starts_relaxed": {"by the learned potential": 32, "by DFT, until clearly higher": 1}, "in_PBE0-D3(BJ)": {"bonds_to_the_centre": [{"ligand": "O", "count": 1, "distances_Å": {"Ta–O": 1.712}, "bond_order": 1.99, "relaxed_force_constant_N_per_m": 857, "ligand's_intrinsic_charge_e": -0.62}, {"ligand": "NH2", "count": 3, "distances_Å": {"Ta–N": 1.983}, "bond_order": 1.0, "relaxed_force_constant_N_per_m": 364, "ligand's_intrinsic_charge_e": -0.34}], "angles_degrees": {"N–Ta–N": [111], "N–Ta–O": [108]}, "centre's_charge_e": {"intrinsic": 1.63, "Bader": 2.7}, "dipole_moment_D": 3.93, "highest_filled_level_eV": -6.94, "orbital_gap_eV": 6.31, "zero_point_energy_kJ_per_mol": 204.8, "entropy_at_298_K_J_per_mol_K": 373, "strongest_harmonic_infrared_bands_[cm⁻¹,km/mol]": [[437, 501], [658, 295], [1015, 167], [1549, 131], [3588, 151]], "atoms_Å": "Ta 0.000 0.000 0.000; O 0.714 0.886 -1.278; N -0.515 1.286 1.419; H -0.359 2.281 1.363; H -0.971 1.065 2.291; N 1.344 -1.296 0.667; H 2.274 -1.388 0.287; H 1.224 -1.947 1.428; N -1.593 -0.936 -0.720; H -1.905 -0.867 -1.676; H -2.211 -1.549 -0.208"}}, {"species": "TaO(NH2)2", "name": "diamidooxotantalum", "formula": "H4N2OTa", "spin": "doublet", "⟨S²⟩_in_ωB97M-V": 0.753, "starts_relaxed": {"by the learned potential": 32, "by DFT, until clearly higher": 5}, "in_PBE0-D3(BJ)": {"bonds_to_the_centre": [{"ligand": "O", "count": 1, "distances_Å": {"Ta–O": 1.712}, "bond_order": 2.0, "relaxed_force_constant_N_per_m": 852, "ligand's_intrinsic_charge_e": -0.63}, {"ligand": "NH2", "count": 2, "distances_Å": {"Ta–N": 1.977}, "bond_order": 1.06, "relaxed_force_constant_N_per_m": 368, "ligand's_intrinsic_charge_e": -0.33}], "angles_degrees": {"N–Ta–N": [131], "N–Ta–O": [115]}, "centre's_charge_e": {"intrinsic": 1.29, "Bader": 2.17}, "centre's_intrinsic_spin_population": 1.1, "dipole_moment_D": 4.27, "highest_filled_level_eV": -5.61, "orbital_gap_eV": 3.65, "zero_point_energy_kJ_per_mol": 139.7, "entropy_at_298_K_J_per_mol_K": 338, "strongest_harmonic_infrared_bands_[cm⁻¹,km/mol]": [[552, 209], [675, 188], [1009, 178], [1552, 99], [3569, 100]], "atoms_Å": "Ta 0.000 0.000 0.000; O -1.435 0.925 0.128; N 0.556 -0.897 1.672; H 0.053 -0.832 2.546; H 1.367 -1.484 1.807; N 0.828 0.005 -1.795; H 0.456 0.506 -2.590; H 1.671 -0.474 -2.079"}}, {"species": "NH2", "name": "aminyl radical", "formula": "H2N", "smiles": "[NH2]", "spin": "doublet", "⟨S²⟩_in_ωB97M-V": 0.753}], "notes_on_the_results": {"doubts": ["In PBE0-D3(BJ), TaO(NH2)3 keeps 1 stray imaginary mode, of up to 79i cm⁻¹, which pushing the atoms that way didn't remove."]}, "run_times": ["search over shapes, conformers and spins, with the learned potential OrbMol-v2, 3 runs (3 to 11 atoms): 13 to 72 s each on 4 vCPUs (AMD EPYC, Intel Xeon).", "PBE0-D3(BJ) relaxations and vibrations, in the DFT code, 3 runs (3 to 11 atoms): 11 to 1,499 s each on 4 vCPUs (AMD EPYC).", "single points in four functionals, with PBE0's charges and bond orders, in the DFT code, 3 runs (3 to 11 atoms): 13 to 155 s each on 4 vCPUs (AMD EPYC).", "PBE0 single points without and with spin–orbit coupling, in the DFT code, 3 runs (3 to 11 atoms): 6 to 46 s each on 4 vCPUs (AMD EPYC).", "CCSD(T) in a triple-zeta basis, and MP2 in a quadruple-zeta one, in the DFT code, 2 runs (8 to 11 atoms): 71 to 156 s each on 16 vCPUs (AMD EPYC).", "CCSD(T) in a triple-zeta basis, and MP2 in a quadruple-zeta one, in the DFT code (3 atoms): 6 s on 4 vCPUs (AMD EPYC).", "PBE0-D3(BJ) single points of the two unrelaxed fragments, in the DFT code (8 atoms): 14 s on 4 vCPUs (AMD EPYC)."]}